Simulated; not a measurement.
{"formula": "MgSiP2", "space_group": "Pna2_1", "property": "surface energy and band edges", "of": {"face": "(0 1 0)", "termination": "P, with MgSi at 0.13 Å beneath it as cut"}, "method": {"name": "r²SCAN on a slab, with HSE06 for the band edges that are marked so", "program": "dft", "known_error": "In our tests on ten faces, ionisation energies were on average 0.4 eV off in HSE06 and 0.8 in r²SCAN, and up to 1.1 and 1.7 too low (MgO), and seven faces' affinities 0.3 and 0.4 eV off on average, and up to 0.9 and 1.2; the surface energy is untested."}, "notes": ["The band edges are the crystal's own, and leave out the face's states in the gap.", "The cut breaks 4.8 Mg–P (2.56 Å) and 4.8 Si–P (2.24 Å) bonds per nm², for the two new faces together.", "The slab is bare and stoichiometric. A learned potential (PET-OMat) chose its cut and starting positions, from which r²SCAN relaxed it, with its middle held. A reconstruction may have been missed.", "The remaining notes are on the crystal's structure and ground state.", "The gap in r²SCAN is typically 20 to 30% too narrow, by our tests."], "structure": {"cell": {"a": 6.574, "b": 8.04, "c": 6.349}, "sites": [["Mg", "4a", 0.0881, 0.1205, 0], ["Si", "4a", 0.0694, 0.626, 0.0038], ["P", "4a", 0.0524, 0.6072, 0.3593], ["P", "4a", 0.1029, 0.1458, 0.3997]], "relaxed_in": "r²SCAN", "starting_structure": "a calculated one from the Alexandria database", "slab": {"atoms": 48, "thickness_A": 24.1, "surface_cell": {"a": 6.35, "b": 6.57, "gamma": 90.0}}}, "values": {"surface_energy_J_per_m2": 0.83, "ionisation_energy_eV": 5.57, "electron_affinity_eV": 3.44, "ionisation_energy_hse06_eV": 5.82, "electron_affinity_hse06_eV": 3.28, "gap_at_face_eV": 1.54, "empty_surface_states_below_conduction_bottom_eV": 0.59, "tensile_surface_stress_averaged_over_directions_N_per_m": 0.5, "outer_atoms_move_out_from_slab_middle_A": {"P": 0.19}}, "ground_state": {"method": "r²SCAN", "program": "dft", "energy_above_hull_meV_per_atom": 0, "magnetic_order": "none"}, "notes_on_the_results": {"notes": ["Another cut of this face gives 0.77 J/m²."]}, "run_times": {"this_property": ["The learned potential PET-OMat, first guess at the structure, which DFT may not use (16 atoms): 13 s on 4 vCPUs (AMD EPYC).", "The learned potential PET-OMat, screening and relaxations of candidate slabs, 3 runs (at most 128 atoms): from 1.7 min (1 face) to 11 min (14 faces) on 16 vCPUs (AMD EPYC), summing to 15 min.", "r²SCAN relaxation in a fixed cell, 8 runs (cell with vacuum): from 16 s (32 atoms, 9 k-points, 6 steps) to 42 s (64 atoms, 12 k-points, 6 steps) on 16 vCPUs (AMD EPYC), summing to 3.1 min.", "r²SCAN single point, 15 runs: from 12 s (48 atoms, 6 k-points, cell with vacuum) to 5.5 min (128 atoms, 27 k-points, cell with vacuum) on 16 vCPUs (AMD EPYC), summing to 13 min.", "r²SCAN single point, 8 runs: from 10 s (32 atoms, 4 k-points, cell with vacuum) to 23 s (32 atoms, 20 k-points) on 4 vCPUs (AMD EPYC), summing to 1.9 min.", "r²SCAN single point with band energies, 4 runs (cell with vacuum): from 44 s (48 atoms, 16 k-points, bands at 16 k-points) to 62 s (64 atoms, 15 k-points, bands at 14 k-points) on 16 vCPUs, summing to 3.3 min.", "r²SCAN single point with band energies, 2 runs (16 atoms, bands at 1 k-point): 12 s (36 k-points) and 12 s (24 k-points) on 4 vCPUs (AMD EPYC).", "HSE06 single point with band energies (16 atoms, 36 k-points, bands at 6 k-points): 26 s on 16 vCPUs (AMD EPYC).", "HSE06 single point, 4 runs (cell with vacuum): from 19 s (32 atoms, 4 k-points) to 92 s (48 atoms, 6 k-points) on 16 vCPUs (AMD EPYC), summing to 2.7 min.", "Together these used 10 vCPU-hours.", "These runs were for 6 cuts of its faces together."]}}